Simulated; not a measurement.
{"step": "Pt(CH2CHCH2)2* → Pt(CH2CHCH2)(CH2CHCH)* + H*", "covered_by": "Si*, 25 in the cell, or 15.8 a nm²", "face": "PtSi(011)", "about": "Part of a network of reactions for the thermal atomic layer deposition of PtSi on itself. The slab was cut from the crystal at rev-vdW-DF2's lattice (a = 5.657, b = 3.626, c = 5.967 Å), and is 8.2 Å thick, with its lowest 50% of atoms held and Si outermost. In rev-vdW-DF2 it had the lowest surface energy of 37 endings of 9 low-index faces that aren't polar, each in its smallest cell, at chemical potentials midway between those of the film's equilibria with its two neighbouring solids. In rev-vdW-DF2's tests of this slab with Cl, CO and an adatom, a finer k-mesh than the energies' moved an energy of adsorption by up to 0.02 eV (1.4%), and more held layers by 0.11 eV (9.7%), where the percentages are of those energies' mean size.", "method": "Plane-wave PAW DFT in our DFT code. rev-vdW-DF2 made the structures and vibrations, from starts that learned potentials proposed, and r²SCAN+rVV10, optB88-vdW and RPBE are single points on those structures. optB88-vdW is close kin to rev-vdW-DF2, so their agreement shows little. RPBE has no dispersion, so it binds large fragments too weakly, to the slab and to each other. A star marks what is adsorbed. Energies are electronic, with no zero-point energy unless they say so. PET-MAD ran with D3 dispersion. The slab is Pt48Si48, with its lowest 48 atoms held, in a cell of 1.58 nm² by 30 Å, with a dipole correction. Its k-mesh is 2×2 shifted for structures and 2×2 shifted for energies, which are extrapolated from a Gaussian smearing of 0.2 eV. Each energy had a search for lower electronic states. rev-vdW-DF2's also tested for a magnet, and the other methods have spin only where it found one. In a bond or a structure the slab's atoms are marked (s) and the layer's (l), and z is from the slab's highest atom under the layer alone. Atoms count as bonded within 1.22 times the sum of their covalent radii plus 0.1 Å, and hollows of different stacking aren't told apart. Wavenumbers are with the slab held still, so by the reduced mass the stretch of a bond to one of its atoms is too low, by up to about half where that atom is much the lighter. The layer is held still too, so the stretch of a heavy atom's bond to one of its light atoms can be several times too low. The layer serves as the surface. Its atoms stay near their places in the lowest arrangement found in which all touch the slab, and none of the slab's moves by over about 1.8 Å. Each energy is taken against that layer alone. Whatever the equation names is added to the whole layer. Whether such a layer would form, or last at a process's temperature, isn't tested here. Each reactant and product is at its lowest found, in a cell of its own with the whole layer.", "the_layer_alone_in_rev-vdW-DF2": {"copies_by_their_bonds": {"Si to 1 Pt and 1 Si": 13, "Si to 1 Si": 7, "Si to 1 Pt and 2 Si": 2, "Si to 2 Pt and 1 Si": 2, "no bond to the slab": 1}, "contacts_of_bonding_length_between_copies": {"Si–Si": 39}, "it_rebuilds_the_face": "It moves atoms of the slab by up to about 0.8 Å."}, "search": "The learned potential PET-MAD began 18 scans and 40 guesses with the bonds half made, and refined the lowest. Another search began from a low pose of Pt(CH2CHCH2)2* that DFT had relaxed. DFT tried only the lowest few paths, and a lower one may exist. Moves between sites are taken to be faster than the step.", "known_errors": ["Against 15 barriers of small molecules on Ru, Rh, Ir and NiAl, derived from measurements (three are those of functionals that match molecular beams, one of them RPBE), the mean absolute error was 0.41 eV (46% of the mean size) in rev-vdW-DF2, 0.50 (55%) in r²SCAN+rVV10, 0.35 (39%) in optB88-vdW and 0.16 (18%) in RPBE. On average rev-vdW-DF2 put the 7 from the gas 0.56 eV (77%) too low, the 5 splittings on the surface 0.29 eV (31%) too low and the 3 recombinations 0.28 eV (22%) too high. In rev-vdW-DF2, 29 differences between them of over 0.2 eV (0.87 on average) were 58% off, and 86% had the right sign. So rev-vdW-DF2 missed our pass mark (0.2 eV and 25%, with differences under 50% off and 85% right in sign). RPBE met it. Trends between faces are barely tested. No measured case had a halogen, a precursor or a large ligand, or was on Mo or a silicide.", "In all 26 whole reactions that were checked against tabulated enthalpies (of metal halides, carbonyls and RuO₄), all four methods put the way from the gaseous precursor to the film too far uphill, by a mean 1.6 to 1.9 eV a molecule (47% to 57% of the mean size). Their spread doesn't show this error, and how it's shared among the steps is unknown.", "That check is of clean faces. Among spectators only two values were checked, water's binding among O on Ru and CO's barrier to burning among O on Rh (with 0.44 of a layer, against the measured 0.5), and the mean absolute error was 0.18 eV (20% of the mean size) in rev-vdW-DF2, 0.33 (37%) in r²SCAN+rVV10, 0.18 (21%) in optB88-vdW and 0.27 (30%) in RPBE. These are too few for a pass.", "A lower arrangement may exist. A fragment that is no step's reactant has seldom had such a start.", "Of 161 random states and tops on covered faces, a search twice as long from another seed found one lower by over 0.1 eV for 29 (18%), by 1.12 eV at most, and only a higher one for 25. It found one for 1 of the 2 that had none.", "In 14 random cases with no spin in the narrower cells, VASP's r²SCAN+rVV10 gave the saddles' heights over their two ends within 0.008 eV of this program's on average (1.0% of their mean size), and 0.04 eV at worst."], "outcome": "The top is a saddle that was converged on DFT's forces, with a negative curvature along its mode. DFT relaxations from its two sides gave the structures before and after it. Those could stop at 0.05 eV/Å, so either may be a shelf and no true minimum.", "top_above_the_reactants_eV": {"covered": {"rev-vdW-DF2": 1.43, "r²SCAN+rVV10": 1.47, "optB88-vdW": 1.34, "RPBE": 1.54, "range": "0.20 eV, 14% of their mean size (0.13 eV without RPBE)"}, "clean": {"rev-vdW-DF2": 0.97, "r²SCAN+rVV10": 1.0, "optB88-vdW": 1.03, "RPBE": 0.95}}, "top_above_the_free_molecule_eV": {"covered": {"rev-vdW-DF2": -1.52, "r²SCAN+rVV10": -1.81, "optB88-vdW": -1.81, "RPBE": -0.02, "range": "1.79 eV, 139% of their mean size (0.29 eV without RPBE)", "signs": "too near zero to tell"}, "clean": {"rev-vdW-DF2": -2.91, "r²SCAN+rVV10": -3.45, "optB88-vdW": -2.9, "RPBE": -1.46}}, "rise_of_the_top_from_the_clean_face_eV": {"rev-vdW-DF2": 1.4, "r²SCAN+rVV10": 1.64, "optB88-vdW": 1.1, "RPBE": 1.44, "range": "0.54 eV, 39% of their mean size (0.54 eV without RPBE)", "signs": "agree"}, "rates": {"about": "By transition-state theory, at kT/h over the highest in free energy of the top and the two sides, with no tunnelling, diffusion or count of equivalent paths. Where two fragments meet, a constant is per site, and is to be multiplied by both coverages. The adsorbate's atoms vibrate harmonically on a rigid slab, with imaginary modes and those under 50 cm⁻¹ raised to that, which understates the entropy of what is loosely bound. They leave out the layer's own vibrations and the entropy of its arrangements. The products apart have no energy here, so no rise to them is counted.", "°C": [200, 300, 400], "forward": {"rev-vdW-DF2_zero_point_change_to_the_top_eV": -0.16, "rev-vdW-DF2_prefactor_over_the_top_at_300_°C_per_s": "2.9e+12", "log10_rate_constant_per_s": {"rev-vdW-DF2": [-1.2, 1.2, 3.0], "r²SCAN+rVV10": [-1.6, 0.9, 2.7], "optB88-vdW": [-0.2, 2.1, 3.7], "RPBE": [-2.3, 0.3, 2.2], "range": [2.1, 1.8, 1.5], "range_without_RPBE": [1.4, 1.2, 1.0]}}, "from_the_gas": {"about": "Of an ideal gas that is trapped at every collision, and then either leaves or takes this step, on 15 sites a nm².", "collisions_per_site_and_s_at_10_Pa": [4800.0, 4400.0, 4100.0], "log10_chance_per_collision": {"rev-vdW-DF2": [0.0, 0.0, 0.0], "r²SCAN+rVV10": [0.0, 0.0, 0.0], "optB88-vdW": [0.0, 0.0, 0.0], "RPBE": [-3.2, -3.3, -3.4], "range": [3.2, 3.3, 3.4], "range_without_RPBE": [0.0, 0.0, 0.0]}}}, "in_rev-vdW-DF2": {"apart": {"Pt(CH2CHCH2)2*": "Pt to 3 Si; C to 1 Si", "H*": "H to 1 Si"}, "along_the_path": {"before": {"eV_against_the_top_on_the_structures_mesh": -1.41, "parting_C10–H11_Å": 1.11, "bonded": "Pt to 3 Si; C to 1 Si"}, "top": {"eV_against_the_top_on_the_structures_mesh": 0.0, "parting_C10–H11_Å": 1.75, "bonded": "Pt to 3 Si; C to 1 Si; H to 1 Si"}, "after": {"eV_against_the_top_on_the_structures_mesh": -1.71, "parting_C10–H11_Å": 3.19, "bonded": "Pt to 3 Si; C to 1 Si (×2); H to 1 Si"}}, "at_the_top": {"bonds_to_the_slab_Å": {"Pt1–Si(l)": [2.35, 2.44, 2.46], "C2–Si(l)": [1.94], "H11–Si(l)": [1.58]}, "own_bonds_Å": {"Pt1–C5": 2.42, "C2–C5": 1.49, "Pt1–C7": 2.26, "C5–C7": 1.4, "Pt1–C10": 2.06, "C10–C13": 1.43, "C13–C15": 1.36}, "bader_charge_e": -1.79, "bader_charges_e": {"Pt1": -0.6, "C2": -0.6, "C5": -0.05, "C7": -0.09, "C10": -0.18, "C13": -0.01, "C15": -0.07}, "work_function_eV": {"the_layer_alone": 4.58, "with_it": 3.94}, "wavenumbers_cm-1": "685i 72 73 91 101 115 121 133 174 176 208 282 353 381 391 406 541 543 609 693 729 736 809 863 887 895 936 938 975 1023 1069 1103 1186 1220 1235 1266 1366 1387 1402 1488 1516 1597 2921 2947 2970 2989 3039 3044 3054 3127 3132", "structure_Å": "Pt1 0.00 0.00 3.42; C2 3.29 0.37 4.26; H3 4.10 -0.13 4.83; H4 3.43 1.46 4.40; C5 1.98 -0.06 4.82; H6 1.92 -1.12 5.10; C7 1.00 0.82 5.28; H8 1.17 1.89 5.19; H9 0.30 0.51 6.06; C10 -0.76 -1.43 4.70; H11 -0.59 -2.95 3.84; H12 0.01 -1.91 5.34; C13 -2.08 -1.60 5.21; H14 -2.27 -2.54 5.76; C15 -3.12 -0.73 5.12; H16 -2.99 0.27 4.70; H17 -4.10 -0.98 5.53; Si(l) -0.03 -1.39 1.40; Si(l) -1.98 0.19 2.18; Si(l) 0.98 1.68 1.95; Si(l) 3.72 0.04 2.41; Si(l) -0.80 -3.48 2.37"}}, "notes": ["Pt(CH2CHCH2)2* is bound differently on the clean face (Pt to 2 Pt and 1 Si; C to 1 Si (×2)), so the two faces' values are of unlike states."], "doubts": ["Some of these results are doubtful; see the notes after them."], "notes_on_the_results": {"doubts": ["Pt(CH2CHCH2)2* moves an atom of the slab or the layer by 0.85 Å, so it doesn't simply lie on the face as that was cut.", "H* moves distant atoms of the slab or the layer by up to 0.87 Å, so its energy may include a change of the face itself.", "In rev-vdW-DF2 1 of 5 starts of H* didn't stay as they were. The lowest of those moved an atom of the surface by 1.7 Å, 0.22 eV below the given state, which may be short-lived.", "The top moves an atom of the slab or the layer by 1.2 Å, so it doesn't simply lie on the face as that was cut."]}, "run_times": ["a search for a fragment's layers with the learned potential PET-MAD (124 atoms): 2,722 s on 16 vCPUs (AMD EPYC).", "anneals by molecular dynamics, and relaxations with a learned potential, and not DFT (121 atoms): 119 s on one shared H100.", "relaxations with a learned potential, and not DFT (121 atoms): 1 s on one shared H100.", "rev-vdW-DF2 relaxation of a slab in our DFT code, 5 runs (121 atoms): 138 to 1,209 s each on 16 vCPUs (AMD EPYC, Intel Xeon).", "rev-vdW-DF2 single point on a slab in our DFT code, with a search for lower electronic states, 4 runs (121 to 138 atoms): 53 to 1,593 s each on 16 vCPUs (AMD EPYC, Intel Xeon).", "a search for a fragment's poses with the learned potential PET-MAD (138 atoms): 1,920 s on 16 vCPUs (AMD EPYC).", "a search for a step's saddles with the learned potential PET-MAD, 2 runs (138 atoms): 2,509 to 2,713 s each on 16 vCPUs (Intel Xeon).", "rev-vdW-DF2 search for a saddle and its ends in our DFT code, with the learned potential PET-MAD choosing the steps, 2 runs (138 atoms): 924 to 4,853 s each on 16 vCPUs (AMD EPYC, Intel Xeon).", "r²SCAN+rVV10 single point on a slab in our DFT code, with a search for lower electronic states, 2 runs (121 to 138 atoms): 316 to 326 s each on 16 vCPUs (AMD EPYC, Intel Xeon).", "optB88-vdW single point on a slab in our DFT code, with a search for lower electronic states, 2 runs (121 to 138 atoms): 74 to 187 s each on 16 vCPUs (Intel Xeon).", "RPBE single point on a slab in our DFT code, with a search for lower electronic states, 2 runs (121 to 138 atoms): 65 to 176 s each on 16 vCPUs (AMD EPYC, Intel Xeon).", "rev-vdW-DF2 force constants of an adsorbate by finite differences in our DFT code, 3 runs (138 atoms): 2,424 to 5,524 s each on 16 vCPUs (Intel Xeon)."]}